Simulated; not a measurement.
{"material": "Mo₂C on ZnO(10-10)", "family": "contacts to zinc oxide and gallium oxide", "design": {"semiconductor": "ZnO", "face": "(10-10)", "contact": "Mo2C"}, "name": "Mo₂C on ZnO(10-10)", "semiconductor": "ZnO", "semiconductor_face": "(10-10)", "contact": "Mo2C", "contact_structure": "ζ-Fe₂N type", "contact_space_group": "Pbcn", "spin": "none, so any magnetic order is left out", "terminating_element": null, "segregated_element": null, "method": "Periodic cells of alternating semiconductor and contact, each with two interfaces and its own orientation of the contact, which takes the strain. The learned potential PET-MAD chose each cell's endings and arrangement. Our DFT code then relaxed all but the semiconductor's middle in r²SCAN (PAW, 480 eV). A barrier joins r²SCAN's Fermi level to the bulk's HSE06 band edges through the electrostatic potential in that middle, with spin–orbit coupling in the valence edge. It and the interface energy are means of the cell's two interfaces. The interface energy is against the bulk semiconductor and the strained contact, whose strain energy is the learned potential's, at the chemical potentials given, which are in the middle of any range that is left free, and against the pure element for any added atoms. That with no reservoir has each cell at the potentials that favour it least, of those that the two crystals allow. A relaxation has settled once its forces are under 0.12 eV/Å and the next step promises under 0.03 eV, or once they are under 0.35 eV/Å and two steps have gained under 0.03 eV.", "check_against_measurements": {"summary": "This method failed its comparison with measurements on such contacts. Against published electron barriers of 28 contacts on ZnO and β-Ga₂O₃, it was 0.57 eV off (root mean square), and 0.28 eV too low on average. The difference between two contacts was 0.75 eV off, which is worse than the 0.25 eV of predicting none, as it makes barriers vary with the metal far more than measured ones do. Compounds and interface energies are unchecked. That comparison came before the search was made to favour stoichiometric faces, and a rerun of most of its cases was still worse than predicting none. The calculated gaps of ZnO and β-Ga₂O₃ are only 2.50 and 4.19 eV, against a measured 3.35 (as quoted in Allen's thesis, University of Canterbury, 2008) and 4.88 (as quoted by Mock et al., Physical Review B 96, 245205, 2017), so hole barriers are probably too low. So these values are this method's, and aren't known to be a real contact's.", "properties": {}}, "notes": ["with one cell, the barrier is that of the arrangement found, and another search could give a different one", "every interface is clean and at 0 K; the search lets the outer 3 to 4 Å of each crystal mix, which for a reactive metal can take up most or all of the contact, as that may be only 11 Å thick", "the search is short and can miss the lowest arrangement, and the barriers have no image lowering or band bending", "the k-mesh is shifted to leave out the zone's centre, so states at a band's very edge aren't sampled; a negative barrier means that the Fermi level lies in the band, and its size is rough", "VASP supplied the band edges' small steps from the k-mesh to the true extrema, and the spin–orbit shift", "in choosing the cells, any more or less O than a stoichiometric face has was priced at whichever end of the semiconductor's range of chemical potentials favours it least"], "caution": "Some of these results are doubtful; see the notes after them.", "electron_barrier_eV": -0.05, "hole_barrier_eV": 2.55, "hse06_band_gap_eV": 2.5, "interface_energy_J_per_m2": 1.92, "interface_energy_with_no_reservoir_J_per_m2": 1.92, "values_are": "means over the cells", "cells_without_a_result": 0, "barrier_standard_error_eV": 0.27, "barrier_standard_error_is": "from the 0.27 eV by which such a contact's cells usually scatter", "chemical_potentials_against_the_elements_eV": {"Zn": -1.64, "O": -1.64, "Mo": -0.13, "C": -0.26}, "cells": [{"contact_face": "(010)", "contact_strains_percent": [2.9, 0.3], "area_angstrom2": 50.8, "formula": "C24Mo48O42Zn42", "electron_barrier_eV": -0.05, "hole_barrier_eV": 2.55, "interface_energy_J_per_m2": 1.92, "k_mesh": [6, 4, 1], "largest_force_eV_per_angstrom": 0.04, "relaxation_settled": true, "thickest_mixed_layer_angstrom": 0.0, "contact_atoms": 72, "contact_atoms_over_3.6_angstrom_from_the_semiconductors": 50, "structure_from_the_learned_potential": {"lattice_angstrom": [[0.0, 5.226, 0.0], [-9.716, 0.0, 0.0], [-3.245, 0.005, 37.808]], "species": ["C", "C", "Mo", "Mo", "Mo", "Mo", "Mo", "Mo", "Mo", "Mo", "C", "C", "Mo", "Mo", "C", "Mo", "Mo", "C", "Zn", "O", "Zn", "O", "O", "Zn", "O", "Zn", "O", "Zn", "O", "Zn", "O", "O", "O", "Zn", "Zn", "Zn", "Zn", "O", "Zn", "O", "Zn", "O", "Zn", "O", "Zn", "O", "Zn", "O", "Zn", "O", "Zn", "O", "Zn", "O", "Zn", "O", "Zn", "O", "Zn", "O", "Zn", "O", "Zn", "O", "Zn", "O", "Zn", "O", "Zn", "O", "Zn", "O", "Zn", "O", "Zn", "O", "Zn", "O", "Zn", "O", "Zn", "O", "Zn", "O", "Zn", "Zn", "Zn", "O", "O", "O", "Zn", "O", "Zn", "O", "Zn", "O", "Zn", "O", "O", "Zn", "O", "Zn", "C", "Mo", "Mo", "C", "Mo", "Mo", "C", "C", "Mo", "Mo", "Mo", "Mo", "Mo", "Mo", "Mo", "Mo", "C", "C", "C", "C", "Mo", "Mo", "Mo", "Mo", "Mo", "Mo", "Mo", "Mo", "C", "C", "C", "C", "Mo", "Mo", "Mo", "Mo", "Mo", "Mo", "Mo", "Mo", "C", "C", "C", "C", "Mo", "Mo", "Mo", "Mo", "Mo", "Mo", "Mo", "Mo", "C", "C"], "cartesian_positions_angstrom": [[-1.846, 3.008, -13.762], [-6.684, 3.018, -13.723], [-0.592, 4.728, -13.69], [-3.08, 1.281, -13.677], [-7.942, 1.29, -13.612], [-5.415, 4.734, -13.601], [-0.606, 2.113, -12.332], [-5.439, 2.162, -12.262], [-3.059, 3.875, -12.277], [-7.912, 3.877, -12.242], [-1.821, 0.384, -12.184], [-6.668, 0.409, -12.14], [-0.446, 4.733, -10.848], [-3.196, 1.238, -10.842], [-9.087, 2.971, -10.793], [-8.04, 1.234, -10.761], [-5.313, 4.802, -10.732], [-4.321, 2.987, -10.636], [-2.716, 3.595, -9.409], [-6.546, 0.655, -9.364], [-5.978, 2.566, -9.351], [-3.878, 0.215, -9.279], [-9.45, 0.596, -9.282], [-0.513, 2.481, -9.178], [-6.443, 3.198, -7.582], [-6.507, 5.184, -7.497], [-3.222, 3.295, -7.462], [-9.693, 5.134, -7.411], [-9.719, 3.164, -7.421], [-3.319, 0.059, -7.33], [-1.624, 0.62, -6.574], [-8.088, 0.585, -6.532], [-4.951, 0.66, -6.503], [-8.05, 2.559, -6.568], [-4.836, 2.634, -6.543], [-1.657, 2.605, -6.49], [-4.868, 0.005, -4.634], [-4.856, 3.252, -4.689], [-1.616, 0.011, -4.653], [-1.622, 3.258, -4.658], [-8.093, -0.016, -4.644], [-8.089, 3.225, -4.712], [-6.478, 2.62, -3.74], [-6.478, 0.64, -3.74], [-3.239, 2.62, -3.74], [-3.239, 0.64, -3.74], [0.0, 2.62, -3.74], [0.0, 0.64, -3.74], [-3.239, 0.008, -1.87], [-3.239, 3.253, -1.87], [0.0, 0.008, -1.87], [0.0, 3.253, -1.87], [-6.478, 0.008, -1.87], [-6.478, 3.253, -1.87], [-4.858, 2.62, -0.935], [-4.858, 0.64, -0.935], [-1.619, 2.62, -0.935], [-1.619, 0.64, -0.935], [-8.097, 2.62, -0.935], [-8.097, 0.64, -0.935], [-1.619, 0.008, 0.935], [-1.619, 3.253, 0.935], [-8.097, 0.008, 0.935], [-8.097, 3.253, 0.935], [-4.858, 0.008, 0.935], [-4.858, 3.253, 0.935], [-3.239, 2.62, 1.87], [-3.239, 0.64, 1.87], [0.0, 2.62, 1.87], [0.0, 0.64, 1.87], [-6.478, 2.62, 1.87], [-6.478, 0.64, 1.87], [0.0, 0.008, 3.74], [0.0, 3.253, 3.74], [-6.478, 0.008, 3.74], [-6.478, 3.253, 3.74], [-3.239, 0.008, 3.74], [-3.239, 3.253, 3.74], [-1.615, 2.598, 4.645], [-1.612, 0.613, 4.71], [-8.106, 2.619, 4.636], [-8.095, 0.64, 4.688], [-4.855, 2.625, 4.654], [-4.861, 0.647, 4.657], [-4.896, 5.221, 6.488], [-8.073, 5.248, 6.543], [-1.568, 5.174, 6.564], [-8.187, 3.274, 6.504], [-1.607, 3.2, 6.531], [-4.862, 3.235, 6.574], [-6.556, 2.676, 7.338], [-3.239, 0.555, 7.415], [-3.214, 2.526, 7.411], [-6.459, 0.684, 7.462], [-0.026, 2.574, 7.498], [-9.681, 0.586, 7.582], [-3.739, 5.102, 9.172], [-2.981, 3.206, 9.286], [-7.116, 2.823, 9.284], [-9.226, 5.18, 9.356], [-0.076, 3.264, 9.364], [-5.955, 0.974, 9.408], [-7.562, 0.375, 10.647], [-8.561, 2.185, 10.737], [-1.569, 3.843, 10.766], [-2.616, 0.35, 10.804], [-6.446, 3.852, 10.848], [-3.687, 2.112, 10.855], [-0.197, 3.018, 12.148], [-5.064, 2.995, 12.184], [-1.434, 1.261, 12.246], [-8.684, 4.769, 12.266], [-6.302, 1.262, 12.284], [-3.847, 4.721, 12.342], [-8.656, 2.119, 13.606], [-1.471, 3.9, 13.616], [-6.323, 3.891, 13.677], [-3.835, 2.114, 13.695], [-0.211, 0.402, 13.728], [-5.09, 0.393, 13.769], [-7.522, 3.004, 15.198], [-2.622, 3.016, 15.198], [-3.861, 4.717, 15.218], [-8.732, 4.723, 15.196], [-6.28, 1.306, 15.216], [-1.404, 1.301, 15.192], [-3.865, 2.12, 16.67], [-8.738, 2.113, 16.658], [-6.283, 3.902, 16.672], [-1.406, 3.911, 16.661], [-7.508, 0.397, 16.667], [-2.632, 0.403, 16.665], [-5.072, 3.014, 18.173], [-0.214, 3.012, 18.173], [-3.834, 4.728, 18.187], [-8.695, 4.726, 18.186], [-6.307, 1.298, 18.187], [-1.447, 1.299, 18.186], [-3.834, 2.115, 19.623], [-8.693, 2.112, 19.625], [-6.308, 3.911, 19.624], [-1.448, 3.913, 19.625], [-5.073, 0.402, 19.639], [-0.215, 0.4, 19.639], [-7.508, 3.011, 21.145], [-2.634, 3.017, 21.146], [-3.863, 4.734, 21.139], [-8.736, 4.727, 21.151], [-6.282, 1.291, 21.141], [-1.406, 1.3, 21.151], [-3.863, 2.108, 22.594], [-8.735, 2.113, 22.613], [-6.284, 3.921, 22.598], [-1.408, 3.917, 22.62], [-7.525, 0.395, 22.614], [-2.623, 0.407, 22.615]]}, "structure_relaxed_in_r2scan": {"lattice_angstrom": [[0.0, 5.226, 0.0], [-9.716, 0.0, 0.0], [-3.256, 0.0, 37.889]], "species": ["C", "C", "Mo", "Mo", "Mo", "Mo", "Mo", "Mo", "Mo", "Mo", "C", "C", "Mo", "Mo", "C", "Mo", "Mo", "C", "Zn", "O", "Zn", "O", "O", "Zn", "O", "Zn", "O", "Zn", "O", "Zn", "O", "O", "O", "Zn", "Zn", "Zn", "Zn", "O", "Zn", "O", "Zn", "O", "Zn", "O", "Zn", "O", "Zn", "O", "Zn", "O", "Zn", "O", "Zn", "O", "Zn", "O", "Zn", "O", "Zn", "O", "Zn", "O", "Zn", "O", "Zn", "O", "Zn", "O", "Zn", "O", "Zn", "O", "Zn", "O", "Zn", "O", "Zn", "O", "Zn", "O", "Zn", "O", "Zn", "O", "Zn", "Zn", "Zn", "O", "O", "O", "Zn", "O", "Zn", "O", "Zn", "O", "Zn", "O", "O", "Zn", "O", "Zn", "C", "Mo", "Mo", "C", "Mo", "Mo", "C", "C", "Mo", "Mo", "Mo", "Mo", "Mo", "Mo", "Mo", "Mo", "C", "C", "C", "C", "Mo", "Mo", "Mo", "Mo", "Mo", "Mo", "Mo", "Mo", "C", "C", "C", "C", "Mo", "Mo", "Mo", "Mo", "Mo", "Mo", "Mo", "Mo", "C", "C", "C", "C", "Mo", "Mo", "Mo", "Mo", "Mo", "Mo", "Mo", "Mo", "C", "C"], "cartesian_positions_angstrom": [[-1.811, 3.01, -13.8], [-6.657, 3.011, -13.754], [-0.569, 4.74, -13.707], [-3.042, 1.272, -13.698], [-7.898, 1.27, -13.649], [-5.393, 4.75, -13.641], [-0.602, 2.12, -12.341], [-5.405, 2.155, -12.282], [-3.013, 3.889, -12.313], [-7.877, 3.876, -12.262], [-1.8, 0.392, -12.184], [-6.641, 0.402, -12.15], [-0.456, 4.702, -10.86], [-3.126, 1.303, -10.839], [-9.063, 2.985, -10.795], [-8.006, 1.252, -10.76], [-5.297, 4.794, -10.723], [-4.288, 3.006, -10.683], [-2.746, 3.63, -9.382], [-6.543, 0.693, -9.358], [-6.059, 2.655, -9.382], [-3.849, 0.237, -9.29], [-9.406, 0.576, -9.298], [-0.565, 2.414, -9.226], [-6.452, 3.23, -7.535], [-6.508, 5.21, -7.512], [-3.221, 3.349, -7.409], [-9.687, 5.123, -7.45], [-9.725, 3.163, -7.443], [-3.321, 0.113, -7.346], [-1.61, 0.637, -6.579], [-8.097, 0.591, -6.531], [-4.954, 0.692, -6.496], [-8.068, 2.566, -6.582], [-4.844, 2.667, -6.542], [-1.644, 2.628, -6.498], [-4.869, 0.011, -4.649], [-4.857, 3.263, -4.663], [-1.615, 0.015, -4.675], [-1.619, 3.264, -4.645], [-8.091, -0.016, -4.661], [-8.092, 3.228, -4.7], [-6.478, 2.62, -3.74], [-6.478, 0.64, -3.74], [-3.239, 2.62, -3.74], [-3.239, 0.64, -3.74], [0.0, 2.62, -3.74], [0.0, 0.64, -3.74], [-3.239, 0.008, -1.87], [-3.239, 3.253, -1.87], [0.0, 0.008, -1.87], [0.0, 3.253, -1.87], [-6.478, 0.008, -1.87], [-6.478, 3.253, -1.87], [-4.858, 2.62, -0.935], [-4.858, 0.64, -0.935], [-1.619, 2.62, -0.935], [-1.619, 0.64, -0.935], [-8.097, 2.62, -0.935], [-8.097, 0.64, -0.935], [-1.619, 0.008, 0.935], [-1.619, 3.253, 0.935], [-8.097, 0.008, 0.935], [-8.097, 3.253, 0.935], [-4.858, 0.008, 0.935], [-4.858, 3.253, 0.935], [-3.239, 2.62, 1.87], [-3.239, 0.64, 1.87], [0.0, 2.62, 1.87], [0.0, 0.64, 1.87], [-6.478, 2.62, 1.87], [-6.478, 0.64, 1.87], [0.0, 0.008, 3.74], [0.0, 3.253, 3.74], [-6.478, 0.008, 3.74], [-6.478, 3.253, 3.74], [-3.239, 0.008, 3.74], [-3.239, 3.253, 3.74], [-1.614, 2.597, 4.659], [-1.614, 0.615, 4.699], [-8.108, 2.623, 4.648], [-8.096, 0.65, 4.662], [-4.854, 2.628, 4.674], [-4.858, 0.651, 4.644], [-4.887, 5.24, 6.497], [-8.087, 5.279, 6.541], [-1.594, 5.178, 6.58], [-8.197, 3.304, 6.495], [-1.624, 3.203, 6.529], [-4.854, 3.25, 6.578], [-6.564, 2.727, 7.345], [-3.252, 0.549, 7.441], [-3.213, 2.509, 7.448], [-6.464, 0.737, 7.407], [-0.034, 2.597, 7.51], [-9.695, 0.616, 7.534], [-3.814, 5.027, 9.222], [-2.94, 3.189, 9.295], [-7.101, 2.85, 9.286], [-9.309, 5.266, 9.381], [-0.078, 3.304, 9.355], [-5.994, 1.017, 9.381], [-7.538, 0.393, 10.679], [-8.548, 2.182, 10.72], [-1.541, 3.865, 10.757], [-2.597, 0.372, 10.792], [-6.378, 3.916, 10.834], [-3.707, 2.089, 10.856], [-0.176, 3.015, 12.147], [-5.052, 3.005, 12.18], [-1.413, 1.264, 12.258], [-8.657, 4.768, 12.277], [-6.264, 1.276, 12.308], [-3.855, 4.733, 12.337], [-8.645, 2.137, 13.636], [-1.435, 3.883, 13.645], [-6.294, 3.884, 13.694], [-3.823, 2.128, 13.703], [-0.193, 0.399, 13.749], [-5.064, 0.397, 13.794], [-7.497, 3.006, 15.22], [-2.607, 3.016, 15.216], [-3.847, 4.724, 15.239], [-8.704, 4.741, 15.215], [-6.261, 1.296, 15.242], [-1.397, 1.285, 15.208], [-3.845, 2.132, 16.698], [-8.724, 2.113, 16.68], [-6.26, 3.891, 16.699], [-1.383, 3.908, 16.682], [-7.486, 0.395, 16.696], [-2.618, 0.403, 16.69], [-5.051, 3.014, 18.206], [-0.196, 3.011, 18.202], [-3.814, 4.744, 18.219], [-8.676, 4.737, 18.222], [-6.289, 1.285, 18.22], [-1.432, 1.285, 18.221], [-3.815, 2.13, 19.665], [-8.677, 2.124, 19.662], [-6.29, 3.898, 19.664], [-1.432, 3.897, 19.663], [-5.052, 0.402, 19.678], [-0.196, 0.398, 19.682], [-7.488, 3.008, 21.187], [-2.619, 3.016, 21.194], [-3.846, 4.745, 21.186], [-8.725, 4.726, 21.203], [-6.262, 1.278, 21.185], [-1.384, 1.295, 21.201], [-3.849, 2.111, 22.645], [-8.707, 2.128, 22.669], [-6.263, 3.909, 22.642], [-1.4, 3.898, 22.676], [-7.5, 0.394, 22.664], [-2.609, 0.403, 22.668]]}}], "notes_on_the_results": {"notes": ["at electron barriers under 0.37 eV the Fermi level is inside r²SCAN's own conduction band, whose electrons may hold the barrier up"]}, "run_times": ["structure search with the learned potential PET-MAD (156 atoms): 909 s on 16 vCPUs (AMD EPYC).", "r²SCAN relaxation in our DFT code (156 atoms): 364 s on 16 vCPUs (Intel Xeon).", "r²SCAN single point in our DFT code (156 atoms): 1,220 s on 16 vCPUs (Intel Xeon)."]}